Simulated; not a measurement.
{"formula": "LiInW2O8", "space_group": "C2/c", "property": "surface energy and band edges", "of": {"face": "(0 1 0)", "termination": "4 O, with In at 0.25 Å beneath it as cut"}, "method": {"name": "r²SCAN on a slab, with HSE06 for the band edges that are marked so", "program": "dft", "known_error": "In our tests on ten faces, ionisation energies were on average 0.4 eV off in HSE06 and 0.8 in r²SCAN, and up to 1.1 and 1.7 too low (MgO), and seven faces' affinities 0.3 and 0.4 eV off on average, and up to 0.9 and 1.2; the surface energy is untested."}, "notes": ["The cut breaks 8.4 In–O (2.22 Å) and 8.4 Li–O (2.45 Å) bonds per nm², for the two new faces together.", "The slab is bare and stoichiometric. A learned potential (PET-OMat) chose its cut and starting positions, from which r²SCAN relaxed it, with its middle held. A reconstruction may have been missed.", "The values leave out spin–orbit coupling.", "The remaining notes are on the crystal's structure and ground state.", "In a wide-gap oxide of Ti, V, Nb, Ta, Mo or W, the gap in r²SCAN is typically 0 to 15% below the measured edge of absorption, by our tests."], "caution": "Some of these results are doubtful; see the notes after them.", "values": {"surface_energy_J_per_m2": 0.58, "ionisation_energy_eV": 7.57, "electron_affinity_eV": 3.98, "ionisation_energy_hse06_eV": 8.32, "electron_affinity_hse06_eV": 3.7, "gap_at_face_eV": 3.59, "tensile_surface_stress_averaged_over_directions_N_per_m": 0.8, "outer_atoms_move_out_from_slab_middle_A": {"O": 0.03}}, "structure": {"cell": {"a": 9.594, "b": 11.665, "c": 4.947, "beta": 90.96}, "sites": [["Li", "4e", 0, 0.1476, 0.25], ["In", "4e", 0, 0.6636, 0.25], ["W", "8f", 0.2421, 0.0899, 0.7474], ["O", "8f", 0.1288, 0.3175, 0.1038], ["O", "8f", 0.121, 0.1882, 0.5994], ["O", "8f", 0.1444, 0.4473, 0.5624], ["O", "8f", 0.1438, 0.0493, 0.0548]], "relaxed_in": "r²SCAN", "starting_structure": "a measured one from the Crystallography Open Database", "slab": {"atoms": 72, "thickness_A": 17.5, "surface_cell": {"a": 4.95, "b": 9.59, "gamma": 89.0}}}, "ground_state": {"method": "r²SCAN", "program": "dft", "energy_above_hull_meV_per_atom": 0, "magnetic_order": "none"}, "notes_on_the_results": {"notes": ["The surface stress isn't converged with thickness: a thinner slab gives 0.6 N/m."]}, "run_times": {"this_property": ["The learned potential PET-OMat, first guess at the structure, which DFT may not use (24 atoms): 11 s on 4 vCPUs (Intel Xeon).", "The learned potential PET-OMat, screening and relaxations of candidate slabs, 4 runs: from 1.8 min (at most 128 atoms, 1 face) to 14 min (at most 128 atoms, 13 faces) on 16 vCPUs, summing to 24 min.", "r²SCAN relaxation in a fixed cell, 6 runs (cell with vacuum): from 25 s (48 atoms, 12 k-points, 7 steps) to 95 s (120 atoms, 8 k-points, 9 steps) on 16 vCPUs, summing to 4.8 min.", "r²SCAN single point, 8 runs (cell with vacuum): from 10 s (48 atoms, 6 k-points) to 56 s (120 atoms, 10 k-points) on 16 vCPUs (AMD EPYC), summing to 3.3 min.", "r²SCAN single point, 4 runs: from 15 s (24 atoms, 70 k-points) to 24 s (48 atoms, 6 k-points, cell with vacuum) on 4 vCPUs (AMD EPYC), summing to 81 s.", "r²SCAN single point with band energies, 3 runs (cell with vacuum): from 24 s (72 atoms, 15 k-points, bands at 22 k-points) to 1.7 min (120 atoms, 10 k-points, bands at 22 k-points) on 16 vCPUs (AMD EPYC), summing to 3.0 min.", "r²SCAN single point with band energies, 2 runs (24 atoms, bands at 1 k-point): 8 s (24 k-points) and 10 s (30 k-points) on 4 vCPUs (AMD EPYC).", "HSE06 single point with band energies (24 atoms, 24 k-points, bands at 1 k-point): 17 s on 16 vCPUs (AMD EPYC).", "HSE06 single point, 3 runs (cell with vacuum): from 40 s (48 atoms, 6 k-points) to 89 s (72 atoms, 3 k-points) on 16 vCPUs, summing to 3.0 min.", "Together these used 10 vCPU-hours.", "These runs were for 3 cuts of its faces together."]}}